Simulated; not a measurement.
{"formula": "CaNi5Al7", "space_group": "Imm2", "property": "Bader charges", "method": {"name": "r²SCAN, with Bader's analysis of the density", "program": "our DFT code", "known_error": "In our tests on over 100 crystals, our DFT code's and VASP's mean charges of an element differed by 0.01 e in the median, and by about 0.3 e at most, in perchlorates, where our DFT code's match a calculation with all the electrons."}, "notes": ["Sites are numbered by element in the order of the structure's list, and are given only where an element's atoms differ by 0.05 e or more.", "A Bader charge is not an oxidation state: in a salt it's usually smaller, and in an alloy it also counts how the atoms share the space.", "Our own script averages the atoms' charges, and gives any maximum of the density on a bond between two like atoms of a non-metal or metalloid to those atoms.", "Electrons between the atoms, as in an electride, count as an atom's unless the density has a maximum there."], "structure": {"cell": {"a": 4.963, "b": 8.595, "c": 8.432}, "sites": [["Ca", "2a", 0, 0, 0], ["Ni", "2b", 0, 0.5, 0.273], ["Ni", "8e", 0.2473, 0.2585, 0.7529], ["Al", "2a", 0, 0, 0.3495], ["Al", "2a", 0, 0, 0.6649], ["Al", "2b", 0, 0.5, 0.7319], ["Al", "4d", 0, 0.2911, 0.493], ["Al", "4d", 0, 0.3452, 0.0203]], "relaxed_in": "r²SCAN", "starting_structure": "a calculated one from the Alexandria database"}, "values": {"mean_charges_e": {"Ca": 1.28, "Ni": -1.85, "Al": 1.14}, "charges_of_unlike_sites_e": {"Ni1": -1.27, "Ni2": -2.0, "Al1": 0.93, "Al2": 0.97, "Al3": 1.36, "Al4": 1.25, "Al5": 1.1}, "mean_basin_volumes_Å3": {"Ca": 12.2, "Ni": 19.3, "Al": 10.2}}, "ground_state": {"method": "r²SCAN", "program": "our DFT code", "energy_above_hull_meV_per_atom": 81, "magnetic_order": "none"}, "run_times": {"this_property": ["Our DFT code, r²SCAN single point with Bader charges (13 atoms, 500 k-points): 15 s on 16 vCPUs (AMD EPYC)."]}}